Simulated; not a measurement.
{"formula": "Mn2Si", "space_group": "P6_3/mmc", "property": "orbital make-up of the electronic states", "method": {"name": "r²SCAN, with Löwdin's projections of the states", "program": "our DFT code", "known_error": "In our tests on 61 crystals, our DFT code and VASP agreed within 0.05 eV on a centre and 1 point on a share nine times in ten, but another choice of orbitals often changes a share by 10 to 60% of itself, and typically moves a centre by 0.1 eV, or by 0.3 for an early metal's d and 0.7 for a metal's p."}, "notes": ["Our DFT code projects the states on free atoms' orbitals, made orthogonal by Löwdin's method, and our own script averages over energy, so counts and shares are approximate.", "A shell's centre is the mean energy of the middle 80% of its filled states, over all its element's atoms, and its marks are the means around their 10% and 90% points. Its count includes its share of the bonds, so a formally empty shell has one too.", "Energies are from the Fermi level, and states are counted down to −12 eV, or −17 for Si 3p. A shell may have gaps between its marks, so its centre is a mean and needn't be a level. Weight in a distant band can pull a mark far out, and the centre too.", "Densities of states are of both spins, and are converged to about 5%, except beside narrow peaks and in dips. Those at the Fermi level are averaged over about 0.1 eV, so beside a steep edge they take in its tail.", "The rest of the states lies in shells that aren't named, such as most elements' outer s, or in no orbital, as between the atoms. Most metals' empty p shells aren't projected on, so their neighbours' counts and shares take in part of that weight.", "The remaining notes are on the crystal's structure and ground state.", "r²SCAN can give a metal moments that are too large, or that the real one lacks, and can choose the wrong order.", "r²SCAN's large moments on Mn made several metals' volumes over 5% too large in our tests."], "caution": "The crystal's structure or ground state is in some doubt; see the notes after the results.", "structure": {"cell": {"a": 4.122, "c": 5.15}, "sites": [["Mn", "2a", 0, 0, 0], ["Mn", "2c", "1/3", "2/3", 0.25], ["Si", "2d", "1/3", "2/3", 0.75]], "relaxed_in": "r²SCAN", "starting_structure": "a calculated one from the Alexandria database"}, "values": {"filled_shells": {"Mn 3d": {"electrons_per_atom": 5.9, "centre_eV": -2.52, "lower_mark_eV": -4.9, "upper_mark_eV": -0.8}, "Si 3p": {"electrons_per_atom": 3.2, "centre_eV": -4.32, "lower_mark_eV": -6.7, "upper_mark_eV": -1.9}}, "states_at_the_fermi_level_per_eV_per_atom": 0.34, "mean_states_per_eV_per_atom_in_ranges_from_the_fermi_level": {"−1.5 to 0 eV": 0.76, "−0.3 to 0 eV": 0.49, "0 to 0.3 eV": 0.34, "0 to 1.5 eV": 0.68}, "shares_at_the_fermi_level_percent": {"Mn 3d": 71, "Si 3p": 17, "the rest": 12}, "states_at_the_fermi_level_per_eV_per_atom_of_its_element": {"Mn 3d": 0.37, "Si 3p": 0.18}}, "ground_state": {"method": "r²SCAN", "program": "our DFT code", "energy_above_hull_meV_per_atom": 90, "magnetic_order": "ferromagnetic"}, "notes_on_the_results": {"notes": ["Within 1.5 eV of the Fermi level the density of states, per eV and atom and averaged over about 0.1 eV, is highest (1.13) at −0.95 eV. Within 1.5 eV of the Fermi level it is lowest (0.31) at +0.05 eV.", "The remaining notes are on the crystal's structure and ground state.", "Another structure of this formula, one built by analogy with a form of Ni₂Si, in space group Pnma, lies 12 meV per atom below the crystal."]}, "run_times": {"this_property": ["Our DFT code, r²SCAN single point with density of states (6 atoms, 700 k-points, 4,212-point k-mesh for the density of states, spin-polarised): 16 s on 16 vCPUs (Intel Xeon)."]}}